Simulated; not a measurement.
{"formula": "NdB3O6", "space_group": "C2/c", "property": "point defect", "of": {"defect": "C on O's site", "site": ["O", "8f", 0.1022, 0.3123, 0.9926]}, "method": {"name": "r²SCAN supercell at one k-point, searched from several starting structures in PBEsol, relaxed in VASP, given its energies by single points in our DFT code, corrected for its size, and set against HSE06's band edges", "program": "VASP 6.6.1 for the supercells' structures, with our DFT code for their energies, our DFT code for the band edges and the permittivity, and pydefect 0.10.1 for the correction", "known_error": "Twenty-four acceptors' levels were 0.26 eV from measured ones on average, and mostly too deep; formation energies were 0.5 eV off for Schottky and Frenkel pairs, nearly all in halides, and a like calculation of neutral oxygen vacancies was 0.8 eV off. All those tests but the oxygen vacancies' had VASP's energies for the supercells, and not our DFT code's. The cells weren't relaxed again in our DFT code, which would usually change the energies only slightly. A capture's relaxation and emission peak are more sensitive to that."}, "notes": ["Aligned by the mean electrostatic potential, HSE06's valence-band top lies 0.86 eV below r²SCAN's, and its conduction-band bottom 0.28 eV above r²SCAN's, whose gap is 6.24 eV with the supercell's settings. The 4f electrons of Nd are held in the core, so any band edge, level or trapping that they would bring is left out. Unless it is said below, a deep level stays put while those edges move, so its depth changes by that edge's shift.", "The remaining notes are on the crystal's structure and ground state.", "A real form can lie above another if it is made at high pressure or temperature. DFT can also misrank two forms, as r²SCAN puts rutile above anatase, and hcp Co above bcc.", "Nd is calculated as trivalent, with its 4f electrons held in the core, so their moment and levels are left out. Its PAW file is pslibrary's, regenerated with an added f projector that was set by agreement with VASP.", "The gap in r²SCAN is usually too narrow, but the 4f levels that are left out, above all Pr's and Tb's, can really lie inside a wide gap, and make the real one narrower still."], "caution": "The crystal's structure or ground state is in some doubt; see the notes after the results.", "values": {"host_band_gap_eV": 7.38, "stable_charges": [4, 2, 1, 0, -1, -2], "further_charges_may_be_stable": true, "transition_levels": [{"charges": "+4/+2", "above_valence_band_eV": 1.5, "below_conduction_band_eV": 5.88}, {"charges": "+2/+1", "above_valence_band_eV": 2.9, "below_conduction_band_eV": 4.48}, {"charges": "+1/0", "above_valence_band_eV": 3.11, "below_conduction_band_eV": 4.27}, {"charges": "0/-1", "above_valence_band_eV": 3.15, "below_conduction_band_eV": 4.23}, {"charges": "-1/-2", "above_valence_band_eV": 4.08, "below_conduction_band_eV": 3.3}], "formation_energy_with_fermi_level_at_valence_band_top_eV": {"+4": -4.72, "+3": -2.88, "+2": -1.71, "+1": null, "0": 4.3, "-1": 7.45, "-2": 11.53}, "formation_energy_with_fermi_level_in_mid_gap_eV": 3.76, "growth_for_these_energies": {"favours_the_defect": "most", "chemical_potentials_from_elements_at_0_K_eV": {"C": 0.0, "O": -4.22}, "in_equilibrium_with": ["elemental C", "solid Nd₂B₄O₉ (structure by analogy)", "solid B₆O from the Materials Project"]}, "unpaired_electrons": {"+4": 0, "+2": 0, "+1": null, "0": 0, "-1": 1, "-2": 0}, "capture_of_a_carrier": {"charge_before": -2, "captures": "hole", "zero_phonon_line_eV": 4.08, "relaxation_energy_eV": 1.11, "mean_phonon_energy_meV": 110, "huang_rhys_factor": 10.0, "classical_barrier_to_nonradiative_capture_eV": 2.0, "emission_peak_if_radiative_eV": 2.97, "emission_width_at_300_K_eV": 0.83}}, "structure": {"cell": {"a": 9.8, "b": 8.102, "c": 6.37, "beta": 126.56}, "sites": [["Nd", "4e", 0, 0.1984, 0.25], ["B", "4e", 0, 0.7791, 0.25], ["B", "8f", 0.2254, 0.433, 0.0839], ["O", "8f", 0.1022, 0.3123, 0.9926], ["O", "8f", 0.1056, 0.1118, 0.712], ["O", "8f", 0.2006, 0.4121, 0.5009]], "relaxed_in": "r²SCAN", "starting_structure": "a measured one from the Crystallography Open Database"}, "ground_state": {"method": "r²SCAN", "program": "our DFT code", "energy_above_hull_meV_per_atom": 11, "magnetic_order_without_4f_moments": "none"}, "notes_on_the_results": {"notes": ["Charges from +4 to −2 were calculated, in a supercell of 80 atoms whose images lie 9.8 Å apart. There, at one mean-value k-point, away from Γ, VASP relaxed 27 defect structures with PBEsol, and then, with r²SCAN, the best at each charge that the defect held. A relaxation stops, often at its first step in the second functional, once it is predicted to gain under 4 meV more in the first or 8 meV in the second, and that gain is counted. One that runs out of steps may have up to 50 meV left. The size correction (after Kumagai and Oba) uses a static permittivity of 7.7 to 8.6 by axis. Of three sites it is on the one that is lowest at a charge of −2, by 1.02 and 1.26 eV in PBEsol. Its other charges were started only there, and on another site its levels may differ.", "The formation energies and levels are from single points in our DFT code with r²SCAN, at the same k-point, on the structures that VASP relaxed: the perfect cell's and the defect's at charges of +4, +3, +2, +1, 0, −1 and −2. The elements' energies are our DFT code's too, as the chemical potentials are. The structures, the spins, the orbitals that decide which states count and the relaxation that follows a capture are VASP's. So are r²SCAN's own gap and band edges above, and the energy by which the perfect crystal traps a carrier, which therefore compares only roughly with the energies here. Our DFT code holds the 4f electrons of Nd in the core too, with an f projector that was set by agreement with VASP.", "The level (+4/+2) takes more than one electron at once (negative U), and there the charge +3 lies 0.34 eV higher.", "At a charge of −2, it has 3 B at 1.46 to 1.63 Å, where O had 2 B at 1.38 to 1.45 Å, and lies 0.5 Å off the site, and one O atom has moved 0.9 Å off its site. At a charge of −1, with one unpaired electron and 59% of the atoms' spin on one C, it has 3 B at 1.51 to 1.63 Å, where O had 2 B at 1.38 to 1.45 Å, and lies 0.6 Å off the site, and one O atom has moved 0.9 Å off its site. At a charge of 0, it has 3 B at 1.56 to 1.70 Å and 1 O at 1.58 Å, where O had 2 B at 1.38 to 1.45 Å, and lies 0.9 Å off the site, and one O atom has moved 0.9 Å towards the defect's site. At a charge of +1, with one unpaired electron and 61% of the atoms' spin on one C, it has 1 O at 1.44 Å and 2 B at 1.50 to 1.56 Å, where O had 2 B at 1.38 to 1.45 Å, and lies 0.4 Å off the site, and one B atom has moved 0.8 Å off its site. At a charge of +2, it has 1 O at 1.26 Å and 2 B at 1.56 to 1.62 Å, where O had 2 B at 1.38 to 1.45 Å, and lies 0.7 Å off the site, and one B atom has moved 1.0 Å off its site.", "At a charge of −2 the defect can capture a hole from the valence-band top, which frees 4.08 eV. The atoms then move, by 2.1 amu^½ Å in mass-weighted distance, and give 1.11 eV to phonons, so the emission peaks at 2.97 eV. Of that relaxation, 0.42 eV is the correction for the cell's size, mostly for the ions' polarisation beyond it. The motion and its forces are only those within the cell. By the forces that set off that motion, the phonons' mean energy is 110 meV, and so the Huang–Rhys factor is 10. That makes the band 0.82 eV wide at half its height in the cold, and 0.83 eV at 300 K. The two states' parabolas cross 2.0 eV up, which is the classical barrier to capture without light. Any error in HSE06's gap passes into these energies. Stiff modes rule the phonons' mean energy, so the Huang–Rhys factor is a lower bound. The hole is taken from its band's edge, though by this method it first traps itself in this crystal, by 0.61 eV, which would lower the zero-phonon line by as much. In our tests in GaN, this method's emission peaks were 0.15 to 0.9 eV too low.", "O₂ is taken as no richer than at 1000 K and 1 bar, and all else is at 0 K. With the Fermi level near enough to the valence-band top, or less than 1.61 eV below the conduction-band bottom, its energy is below zero, so it would form until it had pushed the Fermi level back.", "The size correction reaches 3.5 eV, so the energy at a charge of +4 and +3 is less sure. The charges +1 and 0 came out stable by no more than this method's error, so they may not all be stable. Its structure at a charge of +4 isn't described here, and may differ by bonds that are broken or made. No charge more positive than +4 was calculated, though it may reach one, so a level may be missing, and the formation energy too high. Only the nearest neighbours are listed, so longer bonds may be left out. HSE06 often makes so wide a gap too narrow, by a few tenths of an eV or, in the widest, by over 2 eV, so levels may lie further from one edge or both than is given, and one just inside the true gap may be missed. The edges' error also passes into the formation energies of charged states, and of those with a shallow or localised carrier.", "With two or more holes, this defect may have a lower structure than the search found, since the atoms around it can then bond or move in more ways than were tried. So the values that this is likeliest to change aren't given, and the others are for the structures that were found.", "The remaining notes are on the crystal's structure and ground state.", "The crystal lies 11 meV per atom above another structure of this formula, one from the Materials Project in space group Pnma."]}, "run_times": {"this_property": ["Our DFT code, r²SCAN single point (20 atoms, 48 k-points): 6 s on 4 vCPUs (AMD EPYC).", "Our DFT code, HSE06 single point with band energies (20 atoms, 3×3×3 k-mesh, bands at 5 k-points): 58 s on 16 vCPUs (AMD EPYC).", "Our DFT code, r²SCAN single point with band energies (20 atoms, 100 k-points, bands at 4 k-points): 16 s on 4 vCPUs (AMD EPYC).", "Our DFT code, r²SCAN DFPT Γ-point phonons, permittivity and Born charges with their ground state (20 atoms, 48 k-points): 4.6 min on 16 vCPUs (AMD EPYC).", "pydefect, finite-size charge corrections, 35 runs: 1 to 3 s each on 4 vCPUs, summing to 73 s.", "Our DFT code, r²SCAN single point, 8 runs (80 atoms, 1 k-point): from 9 s (charged cell) to 15 s (spin-polarised, charged cell) on 16 vCPUs (Intel Xeon), summing to 96 s.", "Its runs, timed or not, include those on the perfect crystal, and any on an element, but not those behind its hull of competing phases."]}}